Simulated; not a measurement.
{"formula": "C10H4CuN5O2", "space_group": "P-1", "property": "effective masses", "method": {"name": "r²SCAN+rVV10 without spin–orbit coupling or phonons, as the bare bands' conductivity masses, averaged over each edge's carriers at 300 K", "program": "The DFT code and BoltzTraP2 26.3.1"}, "notes": ["A carrier's mass is the harmonic mean over directions.", "The distance to the next band is the least at one k-point, among the states within 0.1 eV of the edge.", "Coordinates of k are in the reciprocal axes of the conventional cell.", "The remaining notes are on the crystal's structure and ground state.", "r²SCAN+rVV10 puts Cu's and Ag's filled d levels too high, so such a compound's gap is typically 0.6 to 1.1 eV too narrow, and can close."], "caution": "Some of these results are doubtful; see the notes after them.", "structure": {"cell": {"a": 7.241, "b": 8.039, "c": 8.977, "alpha": 86.83, "beta": 74.94, "gamma": 90.03}, "sites": [["Cu", "2i", 0.1663, 0.1861, 0.1487], ["C", "2i", 0.1428, 0.3293, 0.5976], ["C", "2i", 0.2115, 0.8145, 0.596], ["C", "2i", 0.2369, 0.1625, 0.8066], ["C", "2i", 0.2689, 0.5571, 0.051], ["C", "2i", 0.2814, 0.2294, 0.6554], ["C", "2i", 0.2911, 0.7319, 0.0071], ["C", "2i", 0.3397, 0.9474, 0.3489], ["C", "2i", 0.3687, 0.8344, 0.4652], ["C", "2i", 0.4278, 0.3593, 0.4157], ["C", "2i", 0.4553, 0.2404, 0.5438], ["O", "2i", 0.0271, 0.6527, 0.3409], ["O", "2i", 0.4493, 0.5893, 0.6968], ["N", "2i", 0.0757, 0.8124, 0.699], ["N", "2i", 0.194, 0.1191, 0.9371], ["N", "2i", 0.239, 0.4026, 0.4553], ["N", "2i", 0.2476, 0.418, 0.0906], ["N", "2i", 0.3085, 0.0442, 0.2578], ["H", "2i", 0.1755, 0.4871, 0.3951], ["H", "2i", 0.2119, 0.8016, 0.1034], ["H", "2i", 0.2348, 0.7591, 0.9071], ["H", "2i", 0.4423, 0.7677, -0.0233]], "relaxed_in": "r²SCAN+rVV10", "starting_structure": "a measured one from the Crystallography Open Database"}, "values": {"electron_mass_mₑ": 2.4, "electron_masses_by_direction_mₑ": {"at 6° from the normal to the bc plane": 1.4, "at 21° from [01−1]": 2.2, "at 19° from b": 12}, "electron_density_of_states_mass_mₑ": 2.8, "effective_density_of_conduction_states_at_300_K_per_cm3": 1.2e+20, "conduction_bottom_at": "zone-boundary point k = (0, 0.5, 0.5)", "distance_to_the_next_conduction_band_eV": 0.06, "hole_mass_mₑ": 1.9, "hole_masses_by_direction_mₑ": {"at 3° from [10−1]": 0.72, "at 7° from [1−11]": 7.2, "at 20° from [110]": 27}, "hole_density_of_states_mass_mₑ": 3.9, "effective_density_of_valence_states_at_300_K_per_cm3": 1.9e+20, "valence_top_at": "zone-boundary point k = (0, 0, 0.5)", "distance_to_the_next_valence_band_eV": 0.23}, "ground_state": {"method": "r²SCAN+rVV10", "program": "dft", "energy_above_hull_meV_per_atom": 298, "magnetic_order": "none"}, "notes_on_the_results": {"notes": ["The gap of these bands, 1.01 eV, is well under HSE06's with spin–orbit coupling, 1.87, so their edges may be other states than the real ones, or have other shapes.", "The remaining notes are on the crystal's structure and ground state.", "Its volume ends 6% smaller than in the measured structure from which it began. The calculation leaves out thermal and zero-point expansion."], "on_the_method": {"known_error": "These bands' gap is far from HSE06's, which our tests don't cover, and a light band's mass can then be off by a factor of two or more."}}, "run_times": {"this_property": ["r²SCAN+rVV10 single point with band energies, 5 runs (44 atoms, 24 k-points): from 18 s (bands at 61 k-points) to 56 s (bands at 267 k-points) on 16 vCPUs (AMD EPYC), summing to 3.5 min.", "BoltzTraP2, band interpolation and Boltzmann transport (44 atoms, 4 bands, 581 irreducible k-points): 7 s on 4 vCPUs (AMD EPYC).", "Together these used 57 vCPU-minutes."]}}